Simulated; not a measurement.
{"formula": "Cu2Ag", "space_group": "I4/mmm", "property": "optical response and colour of a metal", "method": {"name": "r²SCAN", "program": "dft", "known_error": "In our tests on 21 metals, its reflectance near 633 nm missed the measured one by 4 percentage points in the median, but by 19 to 28 in copper, TiN and AuAl₂, and in an earlier test by 38 in VN."}, "notes": ["The spectrum is that of independent particles, without local fields or spin–orbit coupling. The free electrons' damping isn't calculated, but taken as 0.1 eV. The transitions between bands are smeared by 0.1 eV, and their lifetimes, which would smooth peaks and dips, are left out.", "A reflectance is a flat surface's at normal incidence, and the colour is that of its mirror reflection in daylight. They and ε are means over polarisations. The film is free-standing and has that mean ε, and the sunlight is AM1.5G. The sphere is far smaller than the wavelength, and a value for a range is a mean over photon energy.", "r²SCAN puts the filled d bands of Cu and Ag too high, so any transitions from them begin too low, in a true metal by some tenths of an eV.", "The lowest plasmon is taken as the first energy at which ε₁ rises through zero with an ε₂ under 2, or under 5 if that zero is sharp."], "values": {"unscreened_plasma_energy_of_free_electrons_eV": 8.65, "least_unscreened_plasma_energy_over_polarisations_eV": 8.16, "polarisation_of_plasmon_and_onset": "none, as they are those of the mean ε", "lowest_plasmon_eV": null, "interband_onset_eV": null, "reflectance_percent": {"450 nm": 64, "550 nm": 73, "633 nm": 81, "650 nm": 83}, "permittivity_at_633_nm": {"ε1": -13, "ε2": 6.2}, "interband_ε2": {"0.5 eV": 20, "0.75 eV": 9.3, "1 eV": 7.5, "1.25 eV": 3.5, "1.5 eV": 2.4, "2 eV": 5.4, "3 eV": 4.7, "5 eV": 5.0}, "plasmonic_quality_−ε1/ε2_at_633_nm": 2.2, "colour_CIELAB": {"L*": 89, "a*": 2, "b*": 8, "C*": 8}, "sunlight_absorbed_by_an_opaque_piece_percent": 17, "daylight_through_a_10_nm_film_percent": 43, "width_of_hyperbolic_range_eV": 0.0, "absorption_of_a_small_sphere_in_water_um2_per_um3": {"400 to 700 nm": 30, "700 to 1350 nm": 1.1}, "mean_interband_ε2_from_800_to_2500_nm": 7.3}, "structure": {"cell": {"a": 2.842, "c": 29.895}, "sites": [["Cu", "4e", 0, 0, 0.1309], ["Cu", "4e", 0, 0, 0.2262], ["Cu", "4e", 0, 0, 0.3214], ["Ag", "2a", 0, 0, 0], ["Ag", "4e", 0, 0, 0.4292]], "relaxed_in": "r²SCAN", "starting_structure": "a calculated one from the Open Quantum Materials Database"}, "ground_state": {"method": "r²SCAN", "program": "dft", "energy_above_hull_meV_per_atom": 52, "magnetic_order": "none"}, "notes_on_the_results": {"notes": ["The free electrons' plasma energy is 8.65 eV (8.9 across c and 8.2 along c). The mean ε₁ first rises through zero at 4.20 eV, but with an ε₂ of 4.7 that is too damped to count as a plasmon. With such a loss a zero counts only if its width is under a fifth of its energy, and this one's width is more than that energy. The mean ε has no plasmon up to 24 eV.", "Up to 8 eV, the mean ε₂ of the transitions between bands has local peaks of 6.1 at 2.3 eV and 5.5 at 4.6 eV. It is already over 1 at 0.3 eV, the lowest energy that is looked at, so no onset is given.", "At 633 nm, depending on the polarisation, it reflects 82% across c and 79% along c, a contrast of 4 points by the unrounded values.", "Between 0.5 and 5 eV, a small sphere of it in water absorbs with its most prominent peak at 3.64 eV, where its cross-section for each volume is 83 μm² per μm³ and ε is −2.4 + 4.2i for the polarisation that absorbs most. The sphere's plasmon needs ε₁ near −3.5 and a small ε₂.", "From 7.38 eV to 7.68 eV, ε₁ is negative for one polarisation and positive for another. But to count as hyperbolic it has to be larger in size than ε₂ in both, and no such range is 0.05 eV wide. Within that stretch it comes nearest at 7.41 eV, where ε is 0.04 + 2.3i across c and −0.04 + 2.6i along c."]}, "run_times": {"this_property": ["r²SCAN single point with independent-particle optics (9 atoms, 484 k-points, 242-point k-mesh for the optics, 129 bands, k·p interpolation between the k-points): 77 s on 4 vCPUs (AMD EPYC)."]}}